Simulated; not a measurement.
{"formula": "Ni5Cu2Zn5", "space_group": "C2/m", "property": "relaxed structure and formation energy", "method": {"name": "r²SCAN", "program": "dft", "known_error": "On alloys and other crystals with few anions or none in our tests, it missed measured formation enthalpies by 0.05 eV per atom and volumes by 1.5% on average. Its competing phases and elements may have used any of our builds. Put on one zero, their energies agreed within 0.13 meV per atom in nine of ten, but about one magnetic run in fifty ended in another state."}, "notes": ["A learned potential took the relaxation's first steps, and DFT finished it. No distortion of lower symmetry was looked for, except any that an order of spins or orbitals brings, so the crystal may be unstable against one.", "The hull is built from a list of measured and predicted phases of these elements, in the same method. Most of those were relaxed by a learned potential and then loosely by DFT, which in a few left the potential's cell as it was.", "In our tests the cohesive energies of 22 transition metals missed by 0.4 eV per atom on average, and a compound carries its elements' errors in proportion.", "The states at the Fermi level are averaged over about 0.1 eV.", "A label such as Ni1 counts that element's sites, in the structure's order.", "The formation energy is relative to ferromagnetic fcc Ni, fcc Cu and hcp Zn.", "Our list of phases has no other structure of this formula, so none was compared."], "structure": {"cell": {"a": 11.038, "b": 3.505, "c": 8.102, "beta": 117.34}, "sites": [["Ni", "2a", 0, 0, 0], ["Ni", "4i", 0.0827, 0, 0.7499], ["Ni", "4i", 0.166, 0, 0.5005], ["Cu", "4i", 0.3326, 0, 0.0011], ["Zn", "2d", 0, 0.5, 0.5], ["Zn", "4i", 0.2515, 0, 0.2509], ["Zn", "4i", 0.4202, 0, 0.752]], "relaxed_in": "r²SCAN", "before_relaxation": {"source": "a calculated one from the Alexandria database", "space_group": "C2/m", "cell": {"a": 11.206, "b": 3.545, "c": 8.248, "beta": 117.31}, "sites": [["Ni", "2a", 0, 0, 0], ["Ni", "4i", 0.0825, 0, 0.7504], ["Ni", "4i", 0.1658, 0, 0.5006], ["Cu", "4i", 0.3326, 0, 0.0011], ["Zn", "2d", 0, 0.5, 0.5], ["Zn", "4i", 0.2518, 0, 0.2512], ["Zn", "4i", 0.4202, 0, 0.7518]]}}, "values": {"formation_energy_eV_per_atom": -0.151, "energy_above_hull_meV_per_atom": 61, "cohesive_energy_eV_per_atom": 3.35, "band_gap_eV": 0.0, "states_at_fermi_level_per_eV_per_atom": 0.42, "unenhanced_sommerfeld_coefficient_mJ_per_K2_per_mol_of_atoms": 0.99, "density_g_per_cm3": 8.92, "volume_Å3_per_atom": 11.6, "magnetic_order": "none", "dimensions_of_bonding": 3, "is_polar": false, "nearest_neighbours_Å": {"Ni–Zn": 2.5, "Ni–Cu": 2.51}, "neighbours": {"Ni1": "6 Zn (4 at 2.50 and 2 at 2.58 Å), 4 Cu at 2.55 Å and 2 Ni at 2.58 Å [cuboctahedron]", "Ni2": "3 Cu (2 at 2.51 and 1 at 2.57 Å), 6 Zn (4 at 2.51 and 2 at 2.54 Å) and 3 Ni (1 at 2.56 and 2 at 2.58 Å) [cuboctahedron]", "Ni3": "8 Zn at 2.50 to 2.60 Å and 4 Ni (2 at 2.55, 1 at 2.56 and 1 at 2.58 Å) [cuboctahedron]", "Cu": "5 Ni (2 at 2.51, 2 at 2.55 and 1 at 2.57 Å), 5 Zn at 2.52 to 2.61 Å and 2 Cu at 2.52 Å [cuboctahedron]", "Zn1": "8 Ni (4 at 2.51 and 4 at 2.53 Å) and 4 Zn (2 at 2.55 and 2 at 2.57 Å) [cuboctahedron]", "Zn2": "6 Ni at 2.50 to 2.59 Å, 3 Cu (2 at 2.52 and 1 at 2.56 Å) and 3 Zn (1 at 2.55 and 2 at 2.57 Å) [cuboctahedron]", "Zn3": "7 Ni at 2.50 to 2.60 Å, 2 Cu at 2.54 and 2.61 Å and 3 Zn at 2.57 Å [cuboctahedron]"}, "lowest_mixture_of_other_formulas": [{"formula": "NiZn", "space_group": "P4/mmm", "share_of_atoms": 0.833, "formation_energy_eV_per_atom": -0.254, "structure_is_from": "the Materials Project"}, {"formula": "Cu", "share_of_atoms": 0.167}], "energy_above_that_mixture_meV_per_atom": 61}, "notes_on_the_results": {"notes": ["No lower state came from starting with parallel or opposed spins."]}, "run_times": {"relaxation_and_ground_state": ["The learned potential PET-OMat, first guess at the structure, which DFT may not use (12 atoms): 13 s on 4 vCPUs (AMD EPYC).", "r²SCAN single point, 3 runs (12 atoms): from 10 s (240 k-points, light settings) to 14 s (81 k-points, spin-polarised) on 4 vCPUs (AMD EPYC), summing to 34 s.", "r²SCAN single point, 10 runs: from 12 s (12 atoms, 240 k-points, spin-polarised, light settings) to 30 s (12 atoms, 735 k-points) on 16 vCPUs, summing to 3.4 min.", "r²SCAN relaxation, 2 runs (12 atoms): 14 s (288 k-points, 6 steps) and 51 s (735 k-points, 5 steps) on 16 vCPUs (Intel Xeon).", "r²SCAN single point with band energies (12 atoms, 300 k-points, bands at 432 k-points): 34 s on 16 vCPUs (Intel Xeon).", "Together these used 83 vCPU-minutes."]}}